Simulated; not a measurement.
{"formula": "Co3In2S2", "space_group": "R-3m", "property": "surface energy and work function", "of": {"face": "(1 0 -1 1)", "terminations": ["CoIn, with S at 0.98 Å beneath it as cut", "S, with Co2In at 1.20 Å beneath it as cut"]}, "method": {"name": "r²SCAN on a slab", "program": "dft", "known_error": "In our r²SCAN tests on four faces of Fe and Ni, work functions were 0.25 to 1.0 eV too low, and Fe's mean surface energy matched measurement; other magnets' are untested."}, "notes": ["The slab was started in the crystal's magnetic order, and no other was tried at the face.", "The surface stress is rough: in our test on one face of a metal, it went from 0.8 to 1.9 N/m with the mesh and the thickness.", "The moments are sizes, for each element's outermost atoms, however deep those lie. Each is within a sphere whose radius is about 0.4 of its atom's shortest bond, so a change in that bond at the face changes the value by that alone.", "The cut breaks 11.7 Co–In (2.64 to 2.75 Å), 11.7 In–S (3.04 to 3.16 Å), 7.8 Co–Co (2.64 to 2.66 Å) and 3.9 Co–S (2.16 Å) bonds per nm², for the two new faces together.", "The slab's two sides differ, so its energy and stress are their means, and any pair of numbers is in the order of the terminations.", "The slab is bare and stoichiometric. A learned potential (PET-OMat) chose its cut and starting positions, from which r²SCAN relaxed it, with its middle held. A reconstruction may have been missed, and no other thickness was tried.", "The remaining notes are on the crystal's structure and ground state.", "r²SCAN can give a metal moments that are too large, or that the real one lacks, and can choose the wrong order.", "r²SCAN puts the magnetic metals Cr, Fe and Co too low in energy beside many of their compounds, so this crystal's energy above the hull may be too high."], "caution": "Some of these results are doubtful; see the notes after them.", "values": {"mean_surface_energy_J_per_m2": 1.2, "work_function_eV": [4.27, 5.32], "mean_tensile_surface_stress_averaged_over_directions_N_per_m": 0.5, "outer_atoms_move_out_from_slab_middle_A": [{"Co": -0.15, "In": 0.01}, {"S": 0.12}], "moment_within_spheres_of_topmost_atoms_μB": [{"Co": 1.55}, {"Co": 1.32}], "their_moment_within_spheres_in_the_crystal_μB": [{"Co": 0.96}, {"Co": 0.86}]}, "structure": {"cell": {"a": 5.302, "c": 13.696}, "sites": [["Co", "9d", 0.5, 0, 0.5], ["In", "3a", 0, 0, 0], ["In", "3b", 0, 0, 0.5], ["S", "6c", 0, 0, 0.2779]], "relaxed_in": "r²SCAN", "starting_structure": "a measured one from the Crystallography Open Database", "slab": {"atoms": 42, "thickness_A": 13.1, "surface_cell": {"a": 5.31, "b": 9.62, "gamma": 89.8}}}, "ground_state": {"method": "r²SCAN", "program": "dft", "energy_above_hull_meV_per_atom": 74, "magnetic_order": "antiferromagnetic"}, "notes_on_the_results": {"notes": ["Those differ slightly, which adds to the error of any difference between the runs, and can by itself fail a check.", "Another cut of this face gives 1.12 J/m².", "The remaining notes are on the crystal's structure and ground state.", "In its magnetic order, a distortion strains the crystal by up to 0.6% and shifts atoms by up to 0.03 Å, which is averaged out in the structure that is given.", "The ground state's bands, in r²SCAN, touch or overlap only slightly, and that functional can close a real gap."]}, "run_times": {"this_property": ["The learned potential PET-OMat, first guess at the structure, which DFT may not use (14 atoms): 10 s on 4 vCPUs (Intel Xeon).", "The learned potential PET-OMat, screening and relaxations of candidate slabs, 4 runs: from 67 s (at most 110 atoms, 1 face) to 4.3 min (at most 96 atoms, 11 faces) on 16 vCPUs, summing to 7.8 min.", "r²SCAN relaxation in a fixed cell, with its SCF unconverged (28 atoms, 49 k-points, spin-polarised, cell with vacuum): 9.3 min on 16 vCPUs (AMD EPYC).", "r²SCAN relaxation in a fixed cell (28 atoms, 49 k-points, spin-polarised, cell with vacuum, 6 steps): 29 min on 32 vCPUs (AMD EPYC).", "r²SCAN single point, 9 runs (spin-polarised): from 2.2 min (14 atoms, 990 k-points) to 10 min (28 atoms, 528 k-points) on 16 vCPUs, summing to 50 min.", "r²SCAN relaxation in a fixed cell, 4 runs (28 k-points, spin-polarised, cell with vacuum): from 4.0 min (42 atoms, 5 steps) to 7.0 min (56 atoms, 5 steps) on 16 vCPUs (AMD EPYC), summing to 21 min.", "Together these used 39 vCPU-hours.", "These runs were for 5 cuts of its faces together."]}}